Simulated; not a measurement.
{"formula": "Sr2NiAuAs2", "space_group": "P-6m2", "property": "electric field gradients and quadrupole couplings", "method": {"name": "r²SCAN", "program": "our DFT code", "known_error": "These runs use's own PAW data, which differ from the ground state's."}, "notes": ["The gradients are for atoms at rest. Vzz is the tensor's principal value of largest size. A coupling is the size of eQVzz/h, for the isotope's tabulated quadrupole moment Q (Stone, IAEA, INDC(NDS)-0833, 2021). A site's number counts its element's sites in the structure's order.", "Spin–orbit coupling is left out, which can move the gradients at and beside Au. In our tests it moved some heavy elements' by next to nothing, and Bi's in Bi₂Se₃ by over half."], "caution": "Some of these results are doubtful; see the notes after them.", "values": {"sites": {"Sr": {"Vzz_1e21_V_per_m2": -1.73, "asymmetry": 0.0, "isotope": "87Sr", "quadrupole_coupling_size_MHz": 12.8, "highest_NQR_line_MHz": 2.13}, "Ni": {"Vzz_1e21_V_per_m2": -1.28, "asymmetry": 0.0, "isotope": "61Ni", "quadrupole_coupling_size_MHz": 5.02, "highest_NQR_line_MHz": 2.51}, "Au": {"Vzz_1e21_V_per_m2": 45.0, "asymmetry": 0.0, "Vzz_axis": "along c", "isotope": "197Au", "quadrupole_coupling_size_MHz": 595, "highest_NQR_line_MHz": 297}, "As1": {"Vzz_1e21_V_per_m2": -13.5, "asymmetry": 0.0, "isotope": "75As", "quadrupole_coupling_size_MHz": 102, "highest_NQR_line_MHz": 50.9}, "As2": {"Vzz_1e21_V_per_m2": -7.17, "asymmetry": 0.0, "isotope": "75As", "quadrupole_coupling_size_MHz": 53.9, "highest_NQR_line_MHz": 26.9}}}, "structure": {"cell": {"a": 4.282, "c": 8.834}, "sites": [["Sr", "2g", 0, 0, 0.2377], ["Ni", "1c", "1/3", "2/3", 0], ["Au", "1f", "2/3", "1/3", 0.5], ["As", "1d", "1/3", "2/3", 0.5], ["As", "1e", "2/3", "1/3", 0]], "relaxed_in": "r²SCAN", "starting_structure": "a calculated one from the Open Quantum Materials Database"}, "ground_state": {"method": "r²SCAN", "program": "our DFT code", "energy_above_hull_meV_per_atom": 49, "magnetic_order": "none"}, "notes_on_the_results": {"notes": ["By Löwdin's projections in our DFT code, Au's d orbitals hold 9.61 electrons, and dxy + dx²−y² − (dxz + dyz)/2 − dz² is −0.07, with z along the axis of Vzz. These counts move charge from anions to cations, so they compare only between sites with like neighbours, and to about 0.03 electron. A positive imbalance makes Vzz more positive, but uneven p orbitals, which aren't counted, often outweigh it.", "The gradient at Au is less sure than the known error says. Those of linear gold(I) were 11 to 38% too small, and those of square-planar gold(III) up to 1.9 mm/s off, most of all where the measured one is near zero.", "The gradient at Ni is less sure than the known error says. In our repeats of gradients over 0.3 × 10²¹ V/m² that passed our other checks, our DFT code's and VASP's sizes differed by over a quarter at 17 of 48 sites of Ni, against 4% of the sites of most other elements.", "At Sr, Ni, As1 and As2, a coarser mesh of k-points may change the gradient by up to a quarter, or by 0.04 × 10²¹ V/m² where it is small."]}, "run_times": {"this_property": ["Our DFT code, r²SCAN single point with electric field gradients (6 atoms, 3,610 k-points): 69 s on 4 vCPUs (Intel Xeon).", "Our DFT code, r²SCAN single point with electric field gradients on a coarser k-mesh as a check (6 atoms, 1,800 k-points): 56 s on 4 vCPUs (Intel Xeon).", "Our DFT code, r²SCAN single point (6 atoms, 864 k-points): 27 s on 4 vCPUs (AMD EPYC).", "Together these used 10 vCPU-minutes."]}}